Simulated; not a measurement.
{"series": "Guests as interstitials at the coincidence interface of tetragonal WSi2(110) with Ta-terminated WC-type TaN(0001)", "what_changes": "the guest", "about": "These values are gathered from the members' own records, and the series may have further members that aren't given here. A pair of members is compared in the methods that have both. The methods disagree on it if two put it in opposite orders, each by more than any stated margin, and it's otherwise too close to tell if one is within that margin. Signs are counted likewise. A percentage is null where the mean size is within the margin. Agreement between methods doesn't show that they're right.", "quantities": [{"quantity": "segregation energy, in eV: the guest's lowest form at the interface less its lowest in the bulk, so negative where it's bound", "methods_and_checks": ["r²SCAN relaxations, from a learned potential's search, with the other methods as single points on those structures, scaled to their own lattices. They're at 0 K, with one guest in a small periodic cell. A guest is kept to its named sort of site, in the bulk too, though it may prefer another. In our tests on 6 cases at interfaces, twice the area moved the lowest segregation energy by 0.04 eV on average (8% of the mean size, and at most 0.11 eV), and the change in the work of separation by 0.07 eV on average (8% of the mean size, and at most 0.18 eV). Harder searches on other potentials found a form over 0.05 eV lower, in the bulk or at the interface, in none of 20 random cases, and on the faces in 4 of 20. None of those tests had a compound wire or SiO2. An added guest in a conducting compound has many forms. The perfect crystal's energy, from which a segregation energy counts, is corrected to a cell of 432 sites, by a method's own change there, or else by that of r²SCAN (or RPBE, for RPBE+D4). In MoSi2 and WSi2 a defect's energy can converge slowly with the cell's size. So a weak binding's sign may differ at a lower coverage. Too few measurements could be compared to pass or fail our segregation energies at interfaces. Against the only one, a loosely measured enthalpy at Al's interface with Al₂O₃, r²SCAN bound the guest too weakly, by 57% of the measured size."], "members": [{"member": "H as an interstitial", "r²SCAN": -1.43, "PBEsol": -1.34, "RPBE": -1.35}, {"member": "B as an interstitial", "r²SCAN": -2.45, "PBEsol": -2.41, "RPBE": -2.37}, {"member": "C as an interstitial", "r²SCAN": -4.47, "PBEsol": -4.2, "RPBE": -4.03}, {"member": "N as an interstitial", "r²SCAN": -4.47, "PBEsol": -4.14, "RPBE": -3.96}, {"member": "O as an interstitial", "r²SCAN": -4.42, "PBEsol": -4.07, "RPBE": -3.93}, {"member": "F as an interstitial", "r²SCAN": -4.42, "PBEsol": -4.22, "RPBE": -4.09}], "agreement": {"margin": 0.05, "all methods": {"on_each_member's_sign": {"agree": 6, "disagree": 0}, "on_each_pair's_order": {"agree": 9, "disagree": 0, "too_close_to_tell": 6}}, "PBEsol against r²SCAN": {"on_each_member's_sign": {"agree": 6, "disagree": 0}, "on_each_pair's_order": {"agree": 9, "disagree": 0, "too_close_to_tell": 6}, "mean_difference": 0.213, "mean_absolute_difference_as_percent_of_the_mean_size": 5.9, "mean_absolute_difference_in_changes_between_members_as_percent_of_their_mean_size": 11.0}, "RPBE against r²SCAN": {"on_each_member's_sign": {"agree": 6, "disagree": 0}, "on_each_pair's_order": {"agree": 9, "disagree": 0, "too_close_to_tell": 6}, "mean_difference": 0.322, "mean_absolute_difference_as_percent_of_the_mean_size": 8.9, "mean_absolute_difference_in_changes_between_members_as_percent_of_their_mean_size": 16.4}}}, {"quantity": "change in the ideal work of separation, in eV for each guest, when the interface is parted into two free faces, with the guest on the face of the wire", "methods_and_checks": ["r²SCAN relaxations, from a learned potential's search, with the other methods as single points on those structures, scaled to their own lattices. They're at 0 K, with one guest in a small periodic cell. A guest is kept to its named sort of site, in the bulk too, though it may prefer another. In our tests on 6 cases at interfaces, twice the area moved the lowest segregation energy by 0.04 eV on average (8% of the mean size, and at most 0.11 eV), and the change in the work of separation by 0.07 eV on average (8% of the mean size, and at most 0.18 eV). Harder searches on other potentials found a form over 0.05 eV lower, in the bulk or at the interface, in none of 20 random cases, and on the faces in 4 of 20. None of those tests had a compound wire or SiO2. An added guest in a conducting compound has many forms. This sort missed its lab check, of the sign of a guest's effect on adhesion. With the guest in the lowest form that counted on either face, r²SCAN (in some cases r²SCAN+rVV10) had the right sign in 12 of 13 cases where it lowers a measured adhesion, and in 6 of 11 where it raises one (3 of 11 before we found values on oxides' faces unsound, and stopped counting them). With the guest kept on the wire's face those were 9 of 13 and 9 of 11. Most of the measurements are loose, and a bare face can be far more reactive than a real one."], "members": [{"member": "H as an interstitial", "note": "In r²SCAN, on the faces, the cell without the guest is magnetic, which may be an artefact. The clean WSi2 parts more easily within itself, so this isn't where the joint would break, and its own atoms may also gain by staying on the other face.", "r²SCAN": -0.59, "PBEsol": -0.51, "RPBE": -0.57}, {"member": "B as an interstitial", "note": "In r²SCAN, on the faces, the cell without the guest is magnetic, which may be an artefact. The clean WSi2 parts more easily within itself, so this isn't where the joint would break, and its own atoms may also gain by staying on the other face.", "r²SCAN": -0.02, "PBEsol": 0.14, "RPBE": -0.05}, {"member": "C as an interstitial", "note": "In r²SCAN, on the faces, the cell without the guest is magnetic, which may be an artefact. The clean WSi2 parts more easily within itself, so this isn't where the joint would break, and its own atoms may also gain by staying on the other face.", "r²SCAN": -0.19, "PBEsol": 0.03, "RPBE": -0.13}, {"member": "N as an interstitial", "note": "In r²SCAN, on the faces, the cell without the guest is magnetic, which may be an artefact. The clean WSi2 parts more easily within itself, so this isn't where the joint would break, and its own atoms may also gain by staying on the other face.", "r²SCAN": -0.2, "PBEsol": 0.0, "RPBE": -0.19}, {"member": "O as an interstitial", "note": "In r²SCAN, on the faces, the cell without the guest is magnetic, which may be an artefact. The clean WSi2 parts more easily within itself, so this isn't where the joint would break, and its own atoms may also gain by staying on the other face.", "r²SCAN": -0.45, "PBEsol": -0.53, "RPBE": -0.75}, {"member": "F as an interstitial", "note": "In r²SCAN, on the faces, the cell without the guest is magnetic, which may be an artefact. The clean WSi2 parts more easily within itself, so this isn't where the joint would break, and its own atoms may also gain by staying on the other face.", "r²SCAN": -2.54, "PBEsol": -2.66, "RPBE": -2.86}], "agreement": {"margin": 0.05, "all methods": {"on_each_member's_sign": {"agree": 3, "disagree": 0, "too_close_to_tell": 3}, "on_each_pair's_order": {"agree": 13, "disagree": 1, "too_close_to_tell": 1}}, "PBEsol against r²SCAN": {"on_each_member's_sign": {"agree": 3, "disagree": 0, "too_close_to_tell": 3}, "on_each_pair's_order": {"agree": 13, "disagree": 0, "too_close_to_tell": 2}, "mean_difference": 0.0767, "mean_absolute_difference_as_percent_of_the_mean_size": 21.6, "mean_absolute_difference_in_changes_between_members_as_percent_of_their_mean_size": 18.6}, "RPBE against r²SCAN": {"on_each_member's_sign": {"agree": 5, "disagree": 0, "too_close_to_tell": 1}, "on_each_pair's_order": {"agree": 13, "disagree": 1, "too_close_to_tell": 1}, "mean_difference": -0.0933, "mean_absolute_difference_as_percent_of_the_mean_size": 18.5, "mean_absolute_difference_in_changes_between_members_as_percent_of_their_mean_size": 20.6}}}, {"quantity": "change in the ideal work of separation, in eV for each guest, when the interface is parted into two free faces, with the guest on the face of the other material", "methods_and_checks": ["r²SCAN relaxations, from a learned potential's search, with the other methods as single points on those structures, scaled to their own lattices. They're at 0 K, with one guest in a small periodic cell. A guest is kept to its named sort of site, in the bulk too, though it may prefer another. In our tests on 6 cases at interfaces, twice the area moved the lowest segregation energy by 0.04 eV on average (8% of the mean size, and at most 0.11 eV), and the change in the work of separation by 0.07 eV on average (8% of the mean size, and at most 0.18 eV). Harder searches on other potentials found a form over 0.05 eV lower, in the bulk or at the interface, in none of 20 random cases, and on the faces in 4 of 20. None of those tests had a compound wire or SiO2. An added guest in a conducting compound has many forms. This sort missed its lab check, of the sign of a guest's effect on adhesion. With the guest in the lowest form that counted on either face, r²SCAN (in some cases r²SCAN+rVV10) had the right sign in 12 of 13 cases where it lowers a measured adhesion, and in 6 of 11 where it raises one (3 of 11 before we found values on oxides' faces unsound, and stopped counting them). With the guest kept on the wire's face those were 9 of 13 and 9 of 11. Most of the measurements are loose, and a bare face can be far more reactive than a real one."], "members": [{"member": "H as an interstitial", "note": "In r²SCAN, on the faces, the cell without the guest is magnetic, which may be an artefact. The clean WSi2 parts more easily within itself, so this isn't where the joint would break, and its own atoms may also gain by staying on the other face.", "r²SCAN": -1.56, "PBEsol": -1.46, "RPBE": -1.47}, {"member": "B as an interstitial", "note": "In r²SCAN, on the faces, the cell without the guest is magnetic, which may be an artefact. The clean WSi2 parts more easily within itself, so this isn't where the joint would break, and its own atoms may also gain by staying on the other face.", "r²SCAN": -0.74, "PBEsol": -0.34, "RPBE": -0.62}, {"member": "C as an interstitial", "note": "In r²SCAN, on the faces, the cell without the guest is magnetic, which may be an artefact. The clean WSi2 parts more easily within itself, so this isn't where the joint would break, and its own atoms may also gain by staying on the other face.", "r²SCAN": -1.18, "PBEsol": -0.63, "RPBE": -1.01}, {"member": "N as an interstitial", "note": "In r²SCAN, on the faces, the cell without the guest is magnetic, which may be an artefact. The clean WSi2 parts more easily within itself, so this isn't where the joint would break, and its own atoms may also gain by staying on the other face.", "r²SCAN": -1.81, "PBEsol": -1.41, "RPBE": -1.79}, {"member": "O as an interstitial", "note": "In r²SCAN, on the faces, the cell without the guest is magnetic, which may be an artefact. The clean WSi2 parts more easily within itself, so this isn't where the joint would break, and its own atoms may also gain by staying on the other face.", "r²SCAN": -2.76, "PBEsol": -2.69, "RPBE": -2.83}, {"member": "F as an interstitial", "note": "In r²SCAN, on the faces, the cell without the guest is magnetic, which may be an artefact. The clean WSi2 parts more easily within itself, so this isn't where the joint would break, and its own atoms may also gain by staying on the other face.", "r²SCAN": -3.67, "PBEsol": -3.68, "RPBE": -3.7}], "agreement": {"margin": 0.05, "all methods": {"on_each_member's_sign": {"agree": 6, "disagree": 0}, "on_each_pair's_order": {"agree": 14, "disagree": 0, "too_close_to_tell": 1}}, "PBEsol against r²SCAN": {"on_each_member's_sign": {"agree": 6, "disagree": 0}, "on_each_pair's_order": {"agree": 14, "disagree": 0, "too_close_to_tell": 1}, "mean_difference": 0.252, "mean_absolute_difference_as_percent_of_the_mean_size": 13.1, "mean_absolute_difference_in_changes_between_members_as_percent_of_their_mean_size": 20.8}, "RPBE against r²SCAN": {"on_each_member's_sign": {"agree": 6, "disagree": 0}, "on_each_pair's_order": {"agree": 15, "disagree": 0}, "mean_difference": 0.05, "mean_absolute_difference_as_percent_of_the_mean_size": 4.3, "mean_absolute_difference_in_changes_between_members_as_percent_of_their_mean_size": 8.8}}}]}